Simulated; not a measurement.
{"formula": "Ca3In2Cl8", "space_group": "C2/m", "property": "effective masses", "method": {"name": "r²SCAN+rVV10 without spin–orbit coupling or phonons, as the bare bands' conductivity masses, averaged over each edge's carriers at 300 K", "program": "The DFT code and BoltzTraP2 26.3.1", "known_error": "In our tests against HSE06 with spin–orbit coupling, r²SCAN's mean masses were 8% off for the electrons of 12 semiconductors and 13% off for the holes of nine, which were mostly too light."}, "notes": ["A carrier's mass is the harmonic mean over directions.", "The distance to the next band is the least at one k-point, among the states within 0.1 eV of the edge.", "Spin–orbit coupling on its heavy atoms can change the masses markedly.", "Coordinates of k are in the reciprocal axes of the conventional cell.", "The remaining notes are on the crystal's structure and ground state.", "The gap of a halide in r²SCAN+rVV10 is typically 25 to 35% too narrow, by our tests."], "caution": "Some of these results are doubtful; see the notes after them.", "values": {"electron_mass_mₑ": 2.5, "electron_masses_by_direction_mₑ": {"along b": 2.0, "at 5° from c": 2.0, "at 5° from the normal to the bc plane": 4.2}, "electron_density_of_states_mass_mₑ": 3.8, "effective_density_of_conduction_states_at_300_K_per_cm3": 1.9e+20, "conduction_bottom_at": "zone-boundary point k = (0.5, 0.5, −0.5)", "distance_to_the_next_conduction_band_eV": 0.02, "hole_mass_mₑ": 2.8, "hole_masses_by_direction_mₑ": {"at 9° from the normal to the bc plane": 1.6, "at 9° from c": 3.0, "along b": 9.0}, "hole_density_of_states_mass_mₑ": 7.6, "effective_density_of_valence_states_at_300_K_per_cm3": 5.2e+20, "valence_top_at": "near k = (0.31, 0.12, 0.3)", "distance_to_the_next_valence_band_eV": 0.01}, "structure": {"cell": {"a": 15.211, "b": 8.096, "c": 7.003, "beta": 108.58}, "sites": [["Ca", "2a", 0, 0, 0], ["Ca", "4h", 0, 0.2577, 0.5], ["In", "4i", 0.2768, 0, 0.8416], ["Cl", "4i", 0.1, 0, 0.403], ["Cl", "4i", 0.388, 0, 0.5511], ["Cl", "8j", 0.1038, 0.2341, 0.8959]], "relaxed_in": "r²SCAN+rVV10", "starting_structure": "a calculated one from the Alexandria database"}, "ground_state": {"method": "r²SCAN+rVV10", "program": "dft", "energy_above_hull_meV_per_atom": 49, "magnetic_order": "none"}, "notes_on_the_results": {"notes": ["HSE06 puts the conduction bottom at zone-boundary point k = (1, 0, 0), so the electrons' masses may differ from these."]}, "run_times": {"this_property": ["r²SCAN+rVV10 single point with band energies, 5 runs (13 atoms, 30 k-points): from 8 s (bands at 42 k-points) to 36 s (bands at 320 k-points) on 16 vCPUs (Intel Xeon), summing to 2.0 min.", "r²SCAN+rVV10 single point with band energies, 2 runs (13 atoms, 30 k-points): 11 s (bands at 1 k-point) and 14 s (bands at 10 k-points) on 4 vCPUs (Intel Xeon).", "BoltzTraP2, band interpolation and Boltzmann transport (13 atoms, 7 bands, 560 irreducible k-points): 17 s on 4 vCPUs (AMD EPYC).", "Together these used 34 vCPU-minutes."]}}